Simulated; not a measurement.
{"formula": "CdSbO2I", "space_group": "P2_1/m", "property": "refractive index and optical absorption", "method": {"name": "r²SCAN by independent particles, moved to HSE06's gap, without excitons, local fields, phonons or spin–orbit coupling", "program": "dft", "known_error": "In our tests on 54 crystals with direct gaps over 1.2 eV, it missed the refractive index measured below the gap by 3% on average, while Abbe numbers were about a quarter too high, and absorption near the edge was often only half the measured."}, "notes": ["If p, d or f levels of Sb and I form a band edge, spin–orbit coupling mixes them, which can shrink the spread between polarisations.", "The onsets share the error of HSE06's gap. In our tests on 31 oxides and halides of Zn, Cd, Ga, In, Ge, Sn or Sb, HSE06's gap was nearly always narrower than the measured one, by 0.55 eV on average.", "Coordinates of k are in the reciprocal axes of the conventional cell.", "The remaining notes are on the crystal's structure and ground state.", "The gap of an oxide of Zn, Cd, In or tetravalent Sn in r²SCAN is often half the real one."], "caution": "Some of these results are doubtful; see the notes after them.", "values": {"refractive_index_at_long_wavelengths": 2.3, "electronic_permittivity": 5.3, "refractive_index_at_589_nm": 2.44, "refractive_index_at_589_nm_by_polarisation": {"along b": 2.38, "nearly perpendicular to the bc plane": 2.42, "at 6° from c": 2.51}, "birefringence_at_long_wavelengths": 0.082, "birefringence_at_589_nm": 0.131, "abbe_number": null, "onset_of_direct_absorption_at_1_per_μm_eV": 2.77, "onset_above_band_gap_eV": 0.44, "onset_of_direct_absorption_at_10_per_μm_eV": 3.73, "direct_absorption_at_589_nm_per_μm": 0, "efficiency_of_an_ideal_solar_cell_0.5_μm_thick_by_direct_absorption_percent": 6.1}, "structure": {"cell": {"a": 6.965, "b": 4.032, "c": 7.73, "beta": 104.08}, "sites": [["Cd", "2e", 0.1733, 0.25, 0.4324], ["Sb", "2e", 0.1432, 0.25, 0.9017], ["O", "2e", 0.9706, 0.25, 0.0883], ["O", "2e", 0.9746, 0.25, 0.6506], ["I", "2e", 0.5451, 0.25, 0.2969]], "relaxed_in": "r²SCAN", "starting_structure": "a calculated one, made by putting other elements into a structure from the Materials Project or the Crystallography Open Database and relaxing it with the learned potential PET-OMat"}, "ground_state": {"method": "r²SCAN", "program": "dft", "energy_above_hull_meV_per_atom": 15, "magnetic_order": "none"}, "notes_on_the_results": {"notes": ["Every transition is moved up by 0.53 eV, which makes the least direct gap 2.77 eV, as in HSE06. The band gap in HSE06 is 2.33 eV, and without phonons nothing is absorbed between the two.", "The transition across r²SCAN's least direct gap, at a point near k = (0.22, 0, 0.31), is allowed: its Kane energy 2|p|²/m is 1.14 eV, as a mean over polarisations.", "Some polarisation reaches 1 per μm at 2.77 eV, and at 3.08 eV all of them do, a spread of 0.31 eV. The first polarisation lies at 25° from c and the last along b, 90° apart.", "Up to 10 eV, the mean ε₂, smoothed by 0.1 eV, has a peak of 8.1 at 6.4 eV.", "The mean index rises by 0.1383 from 656 to 486 nm, for an Abbe number of 10.4, which doesn't count, since with phonons the crystal would absorb some of that light across its indirect gap.", "Sunlight (AM1.5G) offers 8.5 mA/cm² above the band gap of 2.33 eV, of which a film 500 nm thick on a mirror, with no reflection at its front, absorbs 3.3 by direct transitions. With only the radiative loss of a perfect absorber with that gap, a film's efficiency would be 6.1%. With so indirect a gap a real film also absorbs with a phonon's help, as silicon does, and could be far more efficient.", "Spin–orbit coupling, which is left out, narrows the least direct gap by 0.10 eV, and may move the onsets by as much."]}, "run_times": {"this_property": ["HSE06 single point with band energies (10 atoms, 50 k-points, bands at 5 k-points): 20 s on 16 vCPUs (Intel Xeon).", "r²SCAN single point with independent-particle optics (10 atoms, 80 k-points, 105 bands, k·p interpolation between the k-points): 35 s on 4 vCPUs (Intel Xeon).", "r²SCAN single point with independent-particle optics (10 atoms, 80 k-points, 1 k-point for the optics, 17 empty bands): 15 s on 4 vCPUs (Intel Xeon).", "Together these used 8.7 vCPU-minutes."]}}